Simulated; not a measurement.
{"formula": "GaH2(BH4)", "space_group": "C2/c", "property": "spin–orbit splittings at the band edges", "method": {"name": "r²SCAN with spin–orbit coupling", "program": "dft", "known_error": "In our tests on 11 semiconductors with no atom heavier than tellurium, r²SCAN's split-off energies were typically 5% under the measured ones (in Carrier and Wei, arXiv:cond-mat/0403409), while its gaps are usually too narrow, and its spin splittings have had only one test against measurement (Sakano et al., arXiv:1205.3005)."}, "notes": ["The bands, and so the gap, were made self-consistent with spin–orbit coupling, with no atom moved.", "The crystal has an inversion, which with time reversal keeps every level twofold, so no band's spins are split.", "Coordinates of k are in the reciprocal axes of the conventional cell.", "The remaining notes are on the crystal's structure and ground state.", "The gap in r²SCAN+rVV10 is typically 20 to 30% too narrow, by our tests."], "structure": {"cell": {"a": 13.417, "b": 8.726, "c": 9.787, "beta": 125.21}, "sites": [["Ga", "4e", 0, 0.189, 0.25], ["Ga", "8f", 0.1909, 0.384, 0.7859], ["B", "4e", 0, 0.6695, 0.25], ["B", "8f", 0.1524, 0.0667, 0.513], ["H", "8f", 0.0141, 0.2524, 0.6602], ["H", "8f", 0.0762, 0.0121, 0.3715], ["H", "8f", 0.0806, 0.2523, 0.1992], ["H", "8f", 0.0838, 0.4204, 0.8467], ["H", "8f", 0.1273, 0.0136, 0.6034], ["H", "8f", 0.1418, 0.477, 0.6268], ["H", "8f", 0.1596, 0.2048, 0.5223], ["H", "8f", 0.2401, 0.2636, 0.1288], ["H", "8f", 0.2494, 0.0243, 0.536]], "relaxed_in": "r²SCAN+rVV10", "starting_structure": "a calculated one from the Materials Project"}, "values": {"r²SCAN_gap_without_the_coupling_eV": 5.34, "r²SCAN_gap_with_the_coupling_eV": 5.34, "valence_top_at": "near k = (0.18, 0.01, 0.39)", "conduction_bottom_at": "Γ", "valence_spin_splitting_meV": 0, "valence_spin_splitting_coefficient_α_eV_Å": 0, "conduction_spin_splitting_meV": 0, "conduction_spin_splitting_coefficient_α_eV_Å": 0}, "ground_state": {"method": "r²SCAN+rVV10", "program": "dft", "energy_above_hull_meV_per_atom": 63, "magnetic_order": "none"}, "notes_on_the_results": {"notes": ["Without the coupling, neither edge is a threefold level that lies clear of the other bands, so no split-off energy is given."]}, "run_times": {"this_property": ["r²SCAN single point, 2 runs (48 atoms): 6 s (24 k-points) and 8 s (84 k-points) on 16 vCPUs (AMD EPYC).", "r²SCAN single point with band energies, 3 runs (48 atoms, 24 k-points): from 7 s (bands at 36 k-points) to 10 s (bands at 73 k-points) on 16 vCPUs (AMD EPYC), summing to 25 s.", "r²SCAN+SOC single point with band energies (48 atoms, 24 k-points, with a search for the band edges over many further k-points): 20 s on 16 vCPUs (AMD EPYC).", "Together these used 16 vCPU-minutes."]}}